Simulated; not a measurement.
{"series": "Permittivity and gap: perovskite SrTiO₃ with n times 1 Sr vacancy and 1 O vacancy, in the lowest arrangement found, stress-free", "what_changes": "the share", "about": "These values are gathered from the members' own records, and the series may have further members that aren't given here. A pair of members is compared in the methods that have both. The methods disagree on it if two put it in opposite orders, each by more than any stated margin, and it's otherwise too close to tell if one is within that margin. Signs are counted likewise. A percentage is null where the mean size is within the margin. Agreement between methods doesn't show that they're right.", "quantities": [{"quantity": "1000 over the mean static permittivity", "methods_and_checks": [{"for": ["n = 0"], "about": "DFT in VASP at 0 K, in small ordered cells, from structures that the learned potential PET-MAD proposed. Each functional has its own relaxations. A ferroelectric cell's permittivity is that of one frozen domain. So a dopant or strain that makes it more polar can lower it here, and yet raise it at room temperature, by bringing the Curie point nearer. No such permittivity has a check against measurements. Of the checks against measurements that bear on such cells, r²SCAN+rVV10 passed 2 and missed 2, as the members' records say. Undoped SrTiO₃ is slightly ferroelectric here in r²SCAN+rVV10 and PBEsol, but not in the LDA, so a change that undoes this can raise its permittivity. The real crystal isn't polar even when cold, because of its ions' quantum motion, which is left out here."}, {"for": ["n = 1 in 8 formula units, Sr₇Ti₈O₂₃", "n = 1 in 4 formula units, Sr₃Ti₄O₁₁"], "about": "DFT in VASP at 0 K, in small ordered cells, from structures that the learned potential PET-MAD proposed. Each functional has its own relaxations. A ferroelectric cell's permittivity is that of one frozen domain. So a dopant or strain that makes it more polar can lower it here, and yet raise it at room temperature, by bringing the Curie point nearer. No such permittivity has a check against measurements. Of the checks against measurements that bear on such cells, r²SCAN+rVV10 passed 2 and missed 3, as the members' records say. It missed the check of changes with doping and alloying. A doped cell is one arrangement in one shape of cell, either of which can decide the sign of a change. Undoped SrTiO₃ is slightly ferroelectric here in r²SCAN+rVV10 and PBEsol, but not in the LDA, so a change that undoes this can raise its permittivity. The real crystal isn't polar even when cold, because of its ions' quantum motion, which is left out here."}], "members": [{"member": "n = 0", "note": "By formal charges, its ions' shifts give a polarisation in µC/cm² of 8.6 in r²SCAN+rVV10, 13.5 in PBEsol and 0 in the LDA. Its own record lists a doubt.", "r²SCAN+rVV10": 1.5, "PBEsol": 3.1, "LDA": 1.5}, {"member": "n = 1 in 8 formula units, Sr₇Ti₈O₂₃", "note": "By formal charges, its ions' shifts give a polarisation in µC/cm² of 14.3 in r²SCAN+rVV10, 16.2 in PBEsol and 13 in the LDA. Its own record lists a doubt.", "r²SCAN+rVV10": 7.9, "PBEsol": 7.4, "LDA": 6.2}, {"member": "n = 1 in 4 formula units, Sr₃Ti₄O₁₁", "note": "By formal charges, its ions' shifts give a polarisation in µC/cm² of 25 in r²SCAN+rVV10, 25.2 in PBEsol and 21.9 in the LDA. Its own record lists a doubt.", "r²SCAN+rVV10": 24.8, "PBEsol": 27.6, "LDA": 6.4}], "agreement": {"margin": 0.3, "all methods": {"on_each_member's_sign": {"agree": 3, "disagree": 0}, "on_each_pair's_order": {"agree": 2, "disagree": 0, "too_close_to_tell": 1}}, "PBEsol against r²SCAN+rVV10": {"on_each_member's_sign": {"agree": 3, "disagree": 0}, "on_each_pair's_order": {"agree": 3, "disagree": 0}, "mean_difference": 1.3, "mean_absolute_difference_as_percent_of_the_mean_size": 14.3, "mean_absolute_difference_in_changes_between_members_as_percent_of_their_mean_size": 14.2}, "LDA against r²SCAN+rVV10": {"on_each_member's_sign": {"agree": 3, "disagree": 0}, "on_each_pair's_order": {"agree": 2, "disagree": 0, "too_close_to_tell": 1}, "mean_difference": -6.7, "mean_absolute_difference_as_percent_of_the_mean_size": 58.8, "mean_absolute_difference_in_changes_between_members_as_percent_of_their_mean_size": 79.0}}}, {"quantity": "the permittivity between fields of ±1 MV/cm along the most polarisable axis", "methods_and_checks": [{"for": ["n = 0"], "about": "DFT in VASP at 0 K, in small ordered cells, from structures that the learned potential PET-MAD proposed. Each functional has its own relaxations. Of the checks against measurements that bear on such cells, r²SCAN+rVV10 passed none and missed 1, as the members' records say."}, {"for": ["n = 1 in 8 formula units, Sr₇Ti₈O₂₃", "n = 1 in 4 formula units, Sr₃Ti₄O₁₁"], "about": "DFT in VASP at 0 K, in small ordered cells, from structures that the learned potential PET-MAD proposed. Each functional has its own relaxations. Of the checks against measurements that bear on such cells, r²SCAN+rVV10 passed none and missed 1, as the members' records say. A doped cell is one arrangement in one shape of cell, either of which can decide the sign of a change."}], "members": [{"member": "n = 0", "note": "The field switches it in r²SCAN+rVV10 and PBEsol. Its own record lists a doubt.", "r²SCAN+rVV10": 239.0, "PBEsol": 267.0, "LDA": 195.0}, {"member": "n = 1 in 8 formula units, Sr₇Ti₈O₂₃", "note": "The field switches it in r²SCAN+rVV10 and PBEsol. Its own record lists a doubt.", "r²SCAN+rVV10": 165.0, "PBEsol": 168.0, "LDA": 135.0}, {"member": "n = 1 in 4 formula units, Sr₃Ti₄O₁₁", "note": "The field switches it in r²SCAN+rVV10 and PBEsol. Its own record lists a doubt.", "r²SCAN+rVV10": 119.0, "PBEsol": 127.0, "LDA": 97.5}], "agreement": {"margin": 5.8, "all methods": {"on_each_member's_sign": {"agree": 3, "disagree": 0}, "on_each_pair's_order": {"agree": 3, "disagree": 0}}, "PBEsol against r²SCAN+rVV10": {"on_each_member's_sign": {"agree": 3, "disagree": 0}, "on_each_pair's_order": {"agree": 3, "disagree": 0}, "mean_difference": 13.0, "mean_absolute_difference_as_percent_of_the_mean_size": 7.5, "mean_absolute_difference_in_changes_between_members_as_percent_of_their_mean_size": 20.8}, "LDA against r²SCAN+rVV10": {"on_each_member's_sign": {"agree": 3, "disagree": 0}, "on_each_pair's_order": {"agree": 3, "disagree": 0}, "mean_difference": -31.8, "mean_absolute_difference_as_percent_of_the_mean_size": 18.3, "mean_absolute_difference_in_changes_between_members_as_percent_of_their_mean_size": 18.8}}}, {"quantity": "the gap, in eV", "methods_and_checks": [{"for": ["n = 0"], "about": "DFT in VASP at 0 K, in small ordered cells, from structures that the learned potential PET-MAD proposed. Each functional has its own relaxations, but for the hybrids and any G₀W₀, which are on the r²SCAN+rVV10 structures. Of the checks against measurements that bear on such cells, HSE06 passed 1 and missed none, as the members' records say."}, {"for": ["n = 1 in 8 formula units, Sr₇Ti₈O₂₃", "n = 1 in 4 formula units, Sr₃Ti₄O₁₁"], "about": "DFT in VASP at 0 K, in small ordered cells, from structures that the learned potential PET-MAD proposed. Each functional has its own relaxations, but for the hybrids and any G₀W₀, which are on the r²SCAN+rVV10 structures. Of the checks against measurements that bear on such cells, HSE06 passed 1 and missed none, as the members' records say. A doped cell is one arrangement in one shape of cell, either of which can decide the sign of a change."}], "members": [{"member": "n = 0", "note": "Its own record lists a doubt.", "r²SCAN+rVV10": 2.38, "PBEsol": 2.12, "LDA": 1.98, "HSE06": 3.49, "dielectric-dependent hybrid": 3.42}, {"member": "n = 1 in 8 formula units, Sr₇Ti₈O₂₃", "note": "Its own record lists a doubt.", "r²SCAN+rVV10": 2.39, "PBEsol": 1.99, "LDA": 1.92, "HSE06": 3.52, "dielectric-dependent hybrid": 3.52}, {"member": "n = 1 in 4 formula units, Sr₃Ti₄O₁₁", "note": "Its own record lists a doubt.", "r²SCAN+rVV10": 2.53, "PBEsol": 2.17, "LDA": 2.02, "HSE06": 3.69, "dielectric-dependent hybrid": 3.89}], "agreement": {"margin": 0.02, "all methods": {"on_each_member's_sign": {"agree": 3, "disagree": 0}, "on_each_pair's_order": {"agree": 2, "disagree": 1}}, "PBEsol against r²SCAN+rVV10": {"on_each_member's_sign": {"agree": 3, "disagree": 0}, "on_each_pair's_order": {"agree": 2, "disagree": 0, "too_close_to_tell": 1}, "mean_difference": -0.34, "mean_absolute_difference_as_percent_of_the_mean_size": 14.0, "mean_absolute_difference_in_changes_between_members_as_percent_of_their_mean_size": 93.3}, "LDA against r²SCAN+rVV10": {"on_each_member's_sign": {"agree": 3, "disagree": 0}, "on_each_pair's_order": {"agree": 2, "disagree": 0, "too_close_to_tell": 1}, "mean_difference": -0.46, "mean_absolute_difference_as_percent_of_the_mean_size": 18.9, "mean_absolute_difference_in_changes_between_members_as_percent_of_their_mean_size": 73.3}, "HSE06 against r²SCAN+rVV10": {"on_each_member's_sign": {"agree": 3, "disagree": 0}, "on_each_pair's_order": {"agree": 2, "disagree": 0, "too_close_to_tell": 1}, "mean_difference": 1.13, "mean_absolute_difference_as_percent_of_the_mean_size": 46.6, "mean_absolute_difference_in_changes_between_members_as_percent_of_their_mean_size": 33.3}, "dielectric-dependent hybrid against r²SCAN+rVV10": {"on_each_member's_sign": {"agree": 3, "disagree": 0}, "on_each_pair's_order": {"agree": 2, "disagree": 0, "too_close_to_tell": 1}, "mean_difference": 1.18, "mean_absolute_difference_as_percent_of_the_mean_size": 48.4, "mean_absolute_difference_in_changes_between_members_as_percent_of_their_mean_size": 213.3}}}]}